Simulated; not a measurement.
{"formula": "Rb2NpO2F4", "space_group": "C2/m", "property": "band gap", "method": {"name": "HSE06, without phonons or spin–orbit coupling", "program": "dft", "known_error": "We have no test on such magnets, and in our tests on four magnetic dioxides of actinides HSE06 missed the measured gap by 0.3 eV on average."}, "notes": ["Spin–orbit coupling, which is left out, splits a partly filled f shell, and may change this gap markedly.", "Coordinates of k are in the reciprocal axes of the conventional cell.", "The remaining notes are on the crystal's structure and ground state.", "A partly filled 5f shell has several states in r²SCAN, and a calculation can end in one that is up to 0.1 eV per atom above the lowest, with another gap and another ranking of the magnetic orders.", "The ground state's moments on neptunium are the spins alone, without the orbital moments that spin–orbit coupling brings. The real moments on neptunium, and their order, may be quite different, or they may vanish.", "r²SCAN puts the filled 5f levels of neptunium too high and the empty ones too low, so the real gap may be much wider than r²SCAN's, as it was by 1.5 to 2 eV in our tests of three dioxides.", "r²SCAN can choose the wrong magnetic order, or give one to a crystal that really has none."], "caution": "The crystal's structure or ground state is in some doubt; see the notes after the results.", "values": {"band_gap_eV": 4.21, "gap_type": "direct", "valence_top_at": "zone-boundary point k = (0.5, 0.5, 0)", "conduction_bottom_at": "zone-boundary point k = (0.5, 0.5, 0)", "least_direct_gap_eV": 4.21, "band_gap_with_spin_orbit_eV": null, "sizes_of_the_largest_moments_within_atomic_spheres_μB": {"Np": 0.81}}, "structure": {"cell": {"a": 10.532, "b": 6.394, "c": 4.777, "beta": 91.91}, "sites": [["Rb", "4i", 0.3377, 0, 0.6979], ["Np", "2a", 0, 0, 0], ["O", "4i", 0.1347, 0, 0.2387], ["F", "8j", 0.0916, 0.253, 0.7758]], "relaxed_in": "r²SCAN", "starting_structure": "a calculated one, made by putting other elements into a structure from the Materials Project or the Crystallography Open Database and relaxing it with the learned potential PET-OMat"}, "ground_state": {"method": "r²SCAN", "program": "dft", "energy_above_hull_meV_per_atom": 0, "band_gap_eV": 1.69, "band_gap_with_spin_orbit_eV": 1.33, "magnetic_order": "ferromagnetic", "kind_of_order_is_decided_in_this_method": false}, "notes_on_the_results": {"notes": ["Both edges belong to the majority spin.", "HSE06 with spin–orbit coupling isn't set up here for magnets. The change that the coupling makes in r²SCAN would leave a gap of 3.85 eV, but what it does to this partly filled shell there needn't hold in HSE06.", "The remaining notes are on the crystal's structure and ground state.", "The magnetic order is undecided, since the lowest states are too close to rank with confidence."]}, "run_times": {"this_property": ["HSE06 single point with band energies, 2 runs (9 atoms, 50 k-points, bands at 6 k-points, spin-polarised): 80 to 84 s each on 16 vCPUs (AMD EPYC).", "PBEsol+U single point, 2 runs (9 atoms, 18 k-points, spin-polarised): 8 to 13 s each on 4 vCPUs (Intel Xeon).", "PBEsol+U search for the lowest filling of the orbitals (9 atoms, 18 k-points, spin-polarised, light settings): 18 s on 4 vCPUs (Intel Xeon).", "Together these used 46 vCPU-minutes."]}}